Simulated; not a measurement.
{"formula": "Zr5Ni4Al", "space_group": "P4/m", "property": "surface energy and work function", "of": {"face": "(2 0 1)", "termination": "2 Ni, with Zr at 0.12 Å beneath it as cut"}, "method": {"name": "r²SCAN on a slab", "program": "dft", "known_error": "In our r²SCAN tests, work functions were 0.2 eV too low on average and up to 0.7 (37 faces of 16 crystals), and five elements' mean surface energies within 21% of measurement; compounds' are untested."}, "notes": ["The slab has no spin, so any moment that Ni would take up at the face is left out.", "The surface stress is rough: in our test on one face of a metal, it went from 0.8 to 1.9 N/m with the mesh and the thickness.", "The cut breaks 20.0 Zr–Ni (2.64 to 2.78 Å), 18.6 Zr–Zr (3.31 to 3.50 Å), 5.7 Zr–Al (2.98 Å), 2.9 Ni–Al (2.87 Å) and 1.4 Al–Al (3.31 Å) bonds per nm², for the two new faces together.", "The slab is bare and stoichiometric. A learned potential (PET-OMat) chose its cut and starting positions, from which r²SCAN relaxed it. A reconstruction may have been missed, and no other thickness was tried."], "caution": "The crystal's structure or ground state is in some doubt; see the notes after the results.", "structure": {"cell": {"a": 7.166, "c": 3.311}, "sites": [["Zr", "1a", 0, 0, 0], ["Zr", "4k", 0.1878, 0.3525, 0.5], ["Ni", "4j", 0.1224, 0.632, 0], ["Al", "1c", 0.5, 0.5, 0]], "relaxed_in": "r²SCAN", "starting_structure": "a calculated one from the Materials Project", "slab": {"atoms": 50, "thickness_A": 12.2, "surface_cell": {"a": 7.17, "b": 9.76, "gamma": 90.0}}}, "values": {"surface_energy_J_per_m2": 1.84, "work_function_eV": 3.84, "tensile_surface_stress_averaged_over_directions_N_per_m": 1.7, "outer_atoms_move_out_from_slab_middle_A": {"Ni": {"least": -0.38, "greatest": -0.27}}}, "ground_state": {"method": "r²SCAN", "program": "dft", "energy_above_hull_meV_per_atom": 15, "magnetic_order": "none"}, "notes_on_the_results": {"notes": ["The remaining notes are on the crystal's structure and ground state.", "Learned potentials relaxed some other structures of this formula and put them higher, and DFT didn't calculate them, so one may still be lower."]}, "run_times": {"this_property": ["The learned potential PET-OMat, first guess at the structure, which DFT may not use (10 atoms): 8 s on 4 vCPUs (Intel Xeon).", "The learned potential PET-OMat, screening and relaxations of candidate slabs, 3 runs (at most 112 atoms): from 44 s (1 face) to 5.0 min (12 faces) on 16 vCPUs (AMD EPYC), summing to 6.7 min.", "r²SCAN relaxation in a fixed cell, 5 runs (cell with vacuum): from 61 s (20 atoms, 66 k-points, 5 steps) to 9.8 min (60 atoms, 22 k-points, 7 steps) on 16 vCPUs (AMD EPYC), summing to 16 min.", "r²SCAN single point, 10 runs: from 24 s (10 atoms, 1,326 k-points) to 3.5 min (50 atoms, 48 k-points, cell with vacuum) on 16 vCPUs, summing to 13 min.", "Together these used 9.6 vCPU-hours.", "These runs were for 5 cuts of its faces together."]}}